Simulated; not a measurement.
{"formula": "CoNi5", "space_group": "C2/m", "property": "magnetic moments under pressure", "method": {"name": "r²SCAN, from cells of slightly less and more volume with the shape and atoms relaxed, at 0 K", "program": "dft", "known_error": "In our tests of r²SCAN on three strongly magnetic metals, the net moment's fall with pressure was within 12% of the measured one in two of them, but three times too small in YFe₂, and in 29 crystals whose d ln m/d ln V was 1 or more, another meta-GGA found no magnetic order in half, and typically differed by a factor of two in the rest."}, "notes": ["The remaining notes are on the crystal's structure and ground state.", "r²SCAN puts the magnetic metals Cr, Fe and Co too low in energy beside many of their compounds, so one that has been made can seem unstable, most of all where that element is among its competing phases.", "r²SCAN can give a metal moments that are too large, or that the real one lacks, and can choose the wrong order."], "structure": {"cell": {"a": 10.784, "b": 2.454, "c": 4.908, "beta": 103.1}, "sites": [["Co", "2a", 0, 0, 0], ["Ni", "2c", 0, 0, 0.5], ["Ni", "4i", 0.3332, 0, 0.1663], ["Ni", "4i", 0.3346, 0, 0.6666]], "relaxed_in": "r²SCAN", "starting_structure": "a calculated one from the Alexandria database"}, "values": {"log_moment_slope_with_log_volume": 0.65, "hydrostatic_bulk_modulus_GPa": 219}, "ground_state": {"method": "r²SCAN", "program": "dft", "energy_above_hull_meV_per_atom": 9, "magnetic_order": "ferromagnetic"}, "notes_on_the_results": {"notes": ["With 2% less and more volume (steps of 0.02 in ln V), and the shape and atoms relaxed, in the same magnetic order, the pressure changes by +4.60 and −4.18 GPa, which is a bulk modulus of 219 GPa. Each 1% of volume changes a by 0.34%, b by 0.33% and c by 0.33%, and the angles too.", "The integral of the spin density's size, which is 1.11 μB per atom, changes by −1.32% when squeezed and by +1.28% when stretched, so d ln m/d ln V is 0.65. The net moment changes by −0.059 and +0.056 μB per formula unit."]}, "run_times": {"this_property": ["r²SCAN relaxation in a fixed cell, 9 runs (6 atoms, 1,440 k-points, spin-polarised): from 23 s (2 steps) to 40 s (3 steps) on 16 vCPUs (AMD EPYC), summing to 4.6 min."]}}